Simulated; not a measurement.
{"formula": "Rb2RhS2", "space_group": "Immm", "property": "relaxed structure and formation energy", "method": {"name": "r²SCAN+rVV10", "program": "dft"}, "notes": ["A learned potential took the relaxation's first steps, and DFT finished it. No distortion of lower symmetry was looked for, except any that an order of spins or orbitals brings, so the crystal may be unstable against one.", "The hull is built from a list of measured and predicted phases of these elements, in the same method. Most of those were relaxed by a learned potential and then loosely by DFT, which in a few left the potential's cell as it was.", "In our tests the cohesive energies of 22 transition metals missed by 0.4 eV per atom on average, and a compound carries its elements' errors in proportion.", "The formation energy is relative to bcc Rb, fcc Rh and orthorhombic S₈.", "Our list of phases has no other structure of this formula, so none was compared.", "Its gap is called direct or indirect in the zone of the magnetic cell, which is 4 times as large as the crystal's primitive cell and folds its bands.", "The calculation leaves out spin–orbit coupling, which is strong on Rh, and can change or remove the moments, and with them the order and any gap.", "r²SCAN+rVV10 can choose the wrong magnetic order, or give one to a crystal that really has none."], "caution": "Some of these results are doubtful; see the notes after them.", "values": {"formation_energy_eV_per_atom": -0.965, "energy_above_hull_meV_per_atom": 19, "cohesive_energy_eV_per_atom": 3.69, "band_gap_eV": 0.29, "gap_is_direct": false, "least_direct_gap_eV": 0.3, "density_g_per_cm3": 4.36, "volume_Å3_per_atom": 25.75, "magnetic_order": "antiferromagnetic", "kind_of_order_is_decided_in_this_method": true, "net_moment_μB_per_formula_unit": 0.0, "dimensions_of_bonding": 3, "is_polar": false, "nearest_neighbours_Å": {"Rh–S": 2.35, "Rb–S": 3.35}, "neighbours": {"Rb": "6 S (4 at 3.35 and 2 at 3.40 Å)", "Rh": "4 S at 2.35 Å [RhS₄ square, angles 79 to 101°]", "S": "2 Rh at 2.35 Å (101° apart) and 6 Rb (4 at 3.35 and 2 at 3.40 Å)"}, "shortest_distances_of_other_pairs_Å": {"Rb–Rh": 3.55, "Rb–Rb": 3.63, "Rh–Rh": 3.63}, "lowest_mixture_of_other_formulas": [{"formula": "RbRhS2", "space_group": "R-3m", "share_of_atoms": 0.533, "formation_energy_eV_per_atom": -0.925, "structure_is_from": "Alexandria"}, {"formula": "Rb2S", "space_group": "Fm-3m", "share_of_atoms": 0.4, "formation_energy_eV_per_atom": -1.227, "structure_is_from": "the Materials Project"}, {"formula": "Rh", "share_of_atoms": 0.067}], "energy_above_that_mixture_meV_per_atom": 19}, "structure": {"cell": {"a": 3.626, "b": 7.291, "c": 9.74}, "sites": [["Rb", "4i", 0, 0, 0.3131], ["Rh", "2b", 0, 0.5, 0.5], ["S", "4g", 0, 0.2057, 0]], "relaxed_in": "r²SCAN+rVV10", "before_relaxation": {"source": "a calculated one from the Alexandria database", "space_group": "Immm", "cell": {"a": 3.678, "b": 7.369, "c": 9.958}, "sites": [["Rb", "4i", 0, 0, 0.3126], ["Rh", "2b", 0, 0.5, 0.5], ["S", "4g", 0, 0.2026, 0]]}}, "notes_on_the_results": {"notes": ["Through its 4 S, Rh shares edges with 2 Rh. That count leaves out Rb.", "In its magnetic order, a distortion strains the crystal by up to 0.4% and shifts atoms by up to 0.01 Å, which is averaged out in the structure that is given. Before that averaging, Rh has 4 S at 2.33 to 2.38 Å.", "Calculated moments can open a gap as narrow as this crystal's in one that is really a metal, as r²SCAN's do in TaSe₂, though a real gap may also be wider."], "on_the_method": {"known_error": "On compounds with a large volume per atom in our tests, it missed measured formation enthalpies by 0.06 eV per atom and volumes by 1.7% on average. Its competing phases and elements may have used any of our builds. Put on one zero, their energies agreed within 0.13 meV per atom in nine of ten, but about one magnetic run in fifty ended in another state."}}, "run_times": {"relaxation_and_ground_state": ["The learned potential PET-MAD, first guess at the structure, which DFT may not use (5 atoms): 13 s on 4 vCPUs (AMD EPYC).", "r²SCAN+rVV10 single point, 9 runs (5 atoms): from 8 s (288 k-points, light settings) to 21 s (360 k-points, spin-polarised) on 4 vCPUs (Intel Xeon), summing to 1.9 min.", "r²SCAN+rVV10 single point, 13 runs (spin-polarised): from 9 s (10 atoms, 144 k-points, light settings) to 58 s (20 atoms, 192 k-points) on 16 vCPUs, summing to 5.0 min.", "r²SCAN+rVV10 relaxation, 2 runs (spin-polarised, 5 steps): 16 s (5 atoms, 288 k-points) and 38 s (20 atoms, 40 k-points) on 16 vCPUs (Intel Xeon).", "r²SCAN+rVV10 single point with band energies, 2 runs (20 atoms, 192 k-points, spin-polarised): 72 s (bands at 30 k-points) and 2.0 min (bands at 154 k-points) on 16 vCPUs (Intel Xeon).", "Together these used 2.6 vCPU-hours."]}}